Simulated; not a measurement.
{"formula": "Y2AgAl", "space_group": "Pmma", "property": "relaxed structure and formation energy", "method": {"name": "r²SCAN", "program": "dft", "known_error": "On alloys and other crystals with few anions or none in our tests, it missed measured formation enthalpies by 0.05 eV per atom and volumes by 1.5% on average. Its competing phases and elements may have used any of our builds. Put on one zero, their energies agreed within 0.13 meV per atom in nine of ten, but about one magnetic run in fifty ended in another state."}, "notes": ["A learned potential took the relaxation's first steps, and DFT finished it. No distortion of lower symmetry was looked for, except any that an order of spins or orbitals brings, so the crystal may be unstable against one.", "The hull is built from a list of measured and predicted phases of these elements, in the same method. Most of those were relaxed by a learned potential and then loosely by DFT, which in a few left the potential's cell as it was.", "In our tests the cohesive energies of 22 transition metals missed by 0.4 eV per atom on average, and a compound carries its elements' errors in proportion.", "The states at the Fermi level are averaged over about 0.1 eV.", "A label such as Y1 counts that element's sites, in the structure's order.", "The formation energy is relative to hcp Y (ferromagnetic in r²SCAN, unlike the real metal; the moments lower that metal by about 40 meV per Y atom), fcc Ag and fcc Al."], "caution": "Some of these results are doubtful; see the notes after them.", "values": {"formation_energy_eV_per_atom": -0.39, "energy_above_hull_meV_per_atom": 11, "cohesive_energy_eV_per_atom": 4.07, "band_gap_eV": 0.0, "states_at_fermi_level_per_eV_per_atom": 0.54, "unenhanced_sommerfeld_coefficient_mJ_per_K2_per_mol_of_atoms": 1.27, "density_g_per_cm3": 5.48, "volume_Å3_per_atom": 23.7, "magnetic_order": "none", "dimensions_of_bonding": 3, "is_polar": false, "nearest_neighbours_Å": {"Y–Ag": 3.04, "Y–Al": 3.1}, "neighbours": {"Y1": "2 Ag at 3.04 Å, 6 Al (4 at 3.13 and 2 at 3.17 Å) and 4 Y (2 at 3.53 and 2 at 3.58 Å)", "Y2": "2 Al at 3.10 Å, 6 Ag (4 at 3.13 and 2 at 3.27 Å) and 4 Y (2 at 3.57 and 2 at 3.58 Å)", "Ag": "8 Y (2 at 3.04, 4 at 3.13 and 2 at 3.27 Å), 2 Al at 3.42 Å and 2 Ag at 3.58 Å", "Al": "8 Y (2 at 3.10, 4 at 3.13 and 2 at 3.17 Å) and 2 Ag at 3.42 Å"}, "shortest_distances_of_other_pairs_Å": {"Al–Al": 3.58}, "lowest_mixture_of_other_formulas": [{"formula": "YAg", "space_group": "Pm-3m", "share_of_atoms": 0.5, "formation_energy_eV_per_atom": -0.323, "structure_is_from": "the Materials Project"}, {"formula": "YAl", "space_group": "Pbcm", "share_of_atoms": 0.5, "formation_energy_eV_per_atom": -0.479, "structure_is_by_analogy": true}], "energy_above_that_mixture_meV_per_atom": 11}, "structure": {"cell": {"a": 5.118, "b": 3.583, "c": 10.339}, "sites": [["Y", "2e", 0.25, 0, 0.1173], ["Y", "2e", 0.25, 0, 0.62], ["Ag", "2f", 0.25, 0.5, 0.3551], ["Al", "2f", 0.25, 0.5, 0.8649]], "relaxed_in": "r²SCAN", "before_relaxation": {"source": "a calculated one from the Alexandria database", "space_group": "Pmma", "cell": {"a": 5.135, "b": 3.602, "c": 10.346}, "sites": [["Y", "2e", 0.25, 0, 0.1172], ["Y", "2e", 0.25, 0, 0.6226], ["Ag", "2f", 0.25, 0.5, 0.3577], ["Al", "2f", 0.25, 0.5, 0.8666]]}}, "notes_on_the_results": {"notes": ["Another structure of this formula, one from Alexandria in space group P4/mmm, lies 1 meV per atom below the crystal, which counts as a tie, and has nearly the same volume.", "No lower state came from starting with parallel spins."]}, "run_times": {"relaxation_and_ground_state": ["The learned potential PET-MAD, first guess at the structure, which DFT may not use (8 atoms): 16 s on 4 vCPUs (AMD EPYC).", "r²SCAN single point, 5 runs (8 atoms): from 8 s (180 k-points, light settings) to 17 s (60 k-points, spin-polarised) on 4 vCPUs (AMD EPYC), summing to 70 s.", "r²SCAN relaxation (8 atoms, 216 k-points, 6 steps): 11 s on 16 vCPUs (AMD EPYC).", "r²SCAN single point with band energies (8 atoms, 240 k-points, bands at 228 k-points): 8 s on 16 vCPUs (AMD EPYC).", "Together these used 11 vCPU-minutes."]}}